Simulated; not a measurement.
{"formula": "Rb3LiMg2Cl8", "space_group": "P-3m1", "property": "spin–orbit splittings at the band edges", "method": {"name": "r²SCAN with spin–orbit coupling", "program": "dft", "known_error": "In our tests on 11 semiconductors with no atom heavier than tellurium, r²SCAN's split-off energies were typically 5% under the measured ones (in Carrier and Wei, arXiv:cond-mat/0403409), while its gaps are usually too narrow, and its spin splittings have had only one test against measurement (Sakano et al., arXiv:1205.3005)."}, "notes": ["The bands, and so the gap, were made self-consistent with spin–orbit coupling, with no atom moved.", "The crystal has an inversion, which with time reversal keeps every level twofold, so no band's spins are split.", "The remaining notes are on the crystal's structure and ground state.", "The gap of a halide in r²SCAN+rVV10 is typically 25 to 35% too narrow, by our tests."], "caution": "Some of these results are doubtful; see the notes after them.", "values": {"r²SCAN_gap_without_the_coupling_eV": 5.79, "r²SCAN_gap_with_the_coupling_eV": 5.78, "valence_top_at": "Γ", "conduction_bottom_at": "Γ", "valence_spin_splitting_meV": 0, "valence_spin_splitting_coefficient_α_eV_Å": 0, "conduction_spin_splitting_meV": 0, "conduction_spin_splitting_coefficient_α_eV_Å": 0}, "structure": {"cell": {"a": 7.053, "c": 9.092}, "sites": [["Rb", "1a", 0, 0, 0], ["Rb", "2d", "1/3", "2/3", 0.3807], ["Li", "1b", 0, 0, 0.5], ["Mg", "2d", "1/3", "2/3", 0.7901], ["Cl", "2d", "1/3", "2/3", 0.0403], ["Cl", "6i", 0.1619, 0.8381, 0.6779]], "relaxed_in": "r²SCAN+rVV10", "starting_structure": "a calculated one from the Alexandria database"}, "ground_state": {"method": "r²SCAN+rVV10", "program": "dft", "energy_above_hull_meV_per_atom": 60, "magnetic_order": "none"}, "notes_on_the_results": {"notes": ["Without the coupling, the valence edge at Γ has three levels within 75 meV. With it, the second pair of levels there lies 48 meV lower than the first, and the third 104 meV lower. The closest fit to one threefold level has a split-off energy of 63 meV. That doesn't count as a value, since without the coupling another level lies only 67 meV beyond them, and may be among those pairs.", "Without the coupling, the conduction edge isn't a threefold level that lies clear of the other bands, so it gets no split-off energy."]}, "run_times": {"this_property": ["r²SCAN single point, 2 runs (14 atoms): 9 s (36 k-points) and 18 s (108 k-points) on 4 vCPUs (Intel Xeon).", "r²SCAN single point with band energies, 2 runs (14 atoms, 36 k-points): 5 s (bands at 4 k-points) and 16 s (bands at 24 k-points) on 4 vCPUs (Intel Xeon).", "r²SCAN+SOC single point with band energies (14 atoms, 36 k-points, with a search for the band edges over many further k-points): 12 s on 16 vCPUs (Intel Xeon).", "Together these used 6.4 vCPU-minutes."]}}